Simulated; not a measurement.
{"formula": "Tl2SrUF8", "space_group": "Pmmm", "property": "band gap", "method": {"name": "HSE06, without phonons or spin–orbit coupling", "program": "dft", "known_error": "We have no test on such magnets, and in our tests on four magnetic dioxides of actinides HSE06 missed the measured gap by 0.3 eV on average."}, "notes": ["Whether the gap is direct is judged in the zone of the magnetic cell, which is twice as large as the crystal's primitive cell and folds its bands.", "Spin–orbit coupling, which is left out, may narrow this gap.", "In our tests on 202 insulators with thallium, it took 0.15 eV off the gap in the median, and up to 1.0.", "The remaining notes are on the crystal's structure and ground state.", "The ground state's moments on uranium are the spins alone, without the orbital moments that spin–orbit coupling brings. The real moments on uranium, and their order, may be quite different, or they may vanish.", "r²SCAN+U can choose the wrong magnetic order, or give one to a crystal that really has none."], "caution": "The crystal's structure or ground state is in some doubt; see the notes after the results.", "values": {"band_gap_eV": 3.53, "gap_type": "direct", "least_direct_gap_eV": 3.53, "band_gap_with_spin_orbit_eV": null, "sizes_of_the_largest_moments_within_atomic_spheres_μB": {"U": 1.69}}, "structure": {"cell": {"a": 4.049, "b": 6.616, "c": 8.106}, "sites": [["Tl", "2q", 0, 0, 0.2374], ["Sr", "1f", 0.5, 0.5, 0], ["U", "1h", 0.5, 0.5, 0.5], ["F", "2m", 0, 0.2811, 0], ["F", "2n", 0, 0.3139, 0.5], ["F", "4v", 0.5, 0.3004, 0.2782]], "relaxed_in": "r²SCAN+U (U = 1 eV on uranium)", "starting_structure": "a calculated one from the Alexandria database"}, "ground_state": {"method": "r²SCAN+U", "program": "dft", "energy_above_hull_meV_per_atom": 32, "band_gap_eV": 1.97, "band_gap_with_spin_orbit_eV": 1.7, "magnetic_order": "antiferromagnetic", "kind_of_order_is_decided_in_this_method": false}, "notes_on_the_results": {"notes": ["HSE06 with spin–orbit coupling isn't set up here for magnets. The change that the coupling makes in r²SCAN+U would leave a gap of 3.27 eV, but what it does to this partly filled shell there needn't hold in HSE06.", "The remaining notes are on the crystal's structure and ground state.", "The magnetic order is undecided, since the lowest states are too close to rank with confidence.", "The gap depends on the order: in r²SCAN+U and on the same k-points, another state, with a net moment of 2.0 μB per formula unit, has a gap that is 0.19 eV narrower."]}, "run_times": {"this_property": ["HSE06 single point, 2 runs (24 atoms, 16 k-points, spin-polarised): 9.1 to 12 min each on 16 vCPUs (Intel Xeon).", "PBEsol+U single point, 2 runs (24 atoms, 8 k-points, spin-polarised): 7 to 8 s each on 4 vCPUs (AMD EPYC).", "PBEsol+U search for the lowest filling of the orbitals (24 atoms, 8 k-points, spin-polarised, light settings): 38 s on 4 vCPUs (AMD EPYC).", "Together these used 5.7 vCPU-hours."]}}